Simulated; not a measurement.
{"formula": "Zr5Al4", "space_group": "P6_3/mcm", "property": "surface energy and work function", "of": {"face": "(0 0 0 1)", "terminations": ["Zr3Al3, with Zr2Al at 1.45 Å beneath it as cut", "Zr2Al, with Zr3Al3 at 1.45 Å beneath it as cut"]}, "method": {"name": "r²SCAN on a slab", "program": "dft", "known_error": "In our r²SCAN tests, work functions were 0.2 eV too low on average and up to 0.7 (37 faces of 16 crystals), and five elements' mean surface energies within 21% of measurement; compounds' are untested."}, "notes": ["The surface stress is rough: in our test on one face of a metal, it went from 0.8 to 1.9 N/m with the mesh and the thickness.", "The cut breaks 24.3 Zr–Al (2.85 to 3.04 Å), 13.0 Zr–Zr (2.90 to 3.34 Å) and 1.6 Al–Al (2.90 Å) bonds per nm², for the two new faces together.", "The slab's two sides differ, so its energy and stress are their means, and any pair of numbers is in the order of the terminations.", "The slab is bare and stoichiometric. A learned potential (PET-OMat) chose its cut and starting positions, from which r²SCAN relaxed it, with its middle held. A reconstruction may have been missed, and no other thickness was tried."], "values": {"mean_surface_energy_J_per_m2": 1.93, "work_function_eV": [3.89, 3.1], "mean_tensile_surface_stress_averaged_over_directions_N_per_m": 1.6, "outer_atoms_move_out_from_slab_middle_A": [{"Zr": -0.05, "Al": -0.02}, {"Zr": -0.15, "Al": -0.06}]}, "structure": {"cell": {"a": 8.441, "c": 5.794}, "sites": [["Zr", "4d", "1/3", "2/3", 0], ["Zr", "6g", 0.2902, 0, 0.25], ["Al", "2b", 0, 0, 0], ["Al", "6g", 0.63, 0, 0.25]], "relaxed_in": "r²SCAN", "starting_structure": "a calculated one from the Materials Project", "slab": {"atoms": 36, "thickness_A": 11.6, "surface_cell": {"a": 8.44, "b": 8.44, "gamma": 120.0}}}, "ground_state": {"method": "r²SCAN", "program": "dft", "energy_above_hull_meV_per_atom": 64, "magnetic_order": "none"}, "notes_on_the_results": {"notes": ["Another cut of this face gives 1.92 J/m²."]}, "run_times": {"this_property": ["The learned potential PET-OMat, first guess at the structure, which DFT may not use (18 atoms): 10 s on 4 vCPUs (Intel Xeon).", "The learned potential PET-OMat, screening and relaxations of candidate slabs, 4 runs: from 85 s (at most 112 atoms, 1 face) to 5.6 min (at most 112 atoms, 11 faces) on 16 vCPUs, summing to 11 min.", "r²SCAN relaxation in a fixed cell, 5 runs (cell with vacuum): from 24 s (36 atoms, 35 k-points, 5 steps) to 4.1 min (108 atoms, 10 k-points, 6 steps) on 16 vCPUs (AMD EPYC), summing to 10 min.", "r²SCAN single point, 10 runs: from 14 s (18 atoms, 588 k-points) to 2.5 min (108 atoms, 21 k-points, cell with vacuum) on 16 vCPUs (AMD EPYC), summing to 11 min.", "Together these used 8.5 vCPU-hours.", "These runs were for 5 cuts of its faces together."]}}